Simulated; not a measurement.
{"formula": "GaPO4", "space_group": "P3_121", "property": "point defect", "of": {"defect": "Nd on Ga's site"}, "method": {"name": "r²SCAN supercell at one k-point, searched from several starting structures in PBEsol, corrected for its size, and set against HSE06's band edges, with the 4f electrons of Nd held in the core, as many as Nd³⁺ has", "program": "VASP 6.6.1, with our DFT code for the band edges and the permittivity, and pydefect 0.10.1 for the correction", "known_error": "This sort of defect wasn't checked systematically, but donors' levels deeper than 0.1 eV were 0.4 eV from measured ones on average, and anion vacancies' 0.6 eV; any level at which the 4f shell of Nd gains or loses an electron is missing, and so is any charge that needs one; formation energies were 0.5 eV off for Schottky and Frenkel pairs, nearly all in halides, and a like calculation of neutral oxygen vacancies was 0.8 eV off."}, "notes": ["Charges from +2 to −2 were calculated, in a supercell of 72 atoms whose images lie 9.8 Å apart. There, at one mean-value k-point, away from Γ, VASP relaxed 17 defect structures with PBEsol, and then, with r²SCAN, the best at each charge that the defect held. A relaxation stops, often at its first step in the second functional, once it is predicted to gain under 4 meV more in the first or 8 meV in the second, and that gain is counted. One that runs out of steps may have up to 50 meV left. The size correction (after Kumagai and Oba) uses a static permittivity of 5.5 to 5.6 by axis.", "An electron that might trap itself beside it wasn't sought. Only the nearest neighbours are listed, so longer bonds may be left out.", "The remaining notes are on the crystal's structure and ground state.", "The gap in r²SCAN is typically 20 to 30% too narrow, by our tests."], "caution": "Some of these results are doubtful; see the notes after them.", "structure": {"cell": {"a": 4.904, "c": 11.082}, "sites": [["Ga", "3a", 0.4561, 0, "1/3"], ["P", "3b", 0.4559, 0, "5/6"], ["O", "6c", 0.0886, 0.6808, 0.2746], ["O", "6c", 0.1343, 0.7259, 0.7951]], "relaxed_in": "r²SCAN", "starting_structure": "a measured one from the Crystallography Open Database"}, "values": {"stable_charges": null, "transition_levels": null, "formation_energy_with_fermi_level_at_valence_band_top_eV": null, "formation_energy_with_fermi_level_in_mid_gap_eV": null}, "ground_state": {"method": "r²SCAN", "program": "our DFT code", "energy_above_hull_meV_per_atom": 0, "magnetic_order": "none"}, "notes_on_the_results": {"notes": ["The band edges are HSE06's, by our DFT code, 6.7 eV apart. Aligned by the mean electrostatic potential, HSE06's valence-band top lies 0.86 eV below r²SCAN's, and its conduction-band bottom 0.43 eV above r²SCAN's, whose gap is 5.39 eV with the supercell's settings. Unless it is said below, a deep level stays put while those edges move, so its depth changes by that edge's shift.", "The defect's levels aren't settled, since at a charge of −2 the whole cell rearranged. Started from the same rearrangement, the perfect supercell gains nothing that matters in PBEsol, so the rearrangement is the defect's own, and reaches too far for this cell.", "The study goes on without counting those runs of the defect, so none of the numbers below is settled. That leaves no calculated state at a charge of −2, though one there may be stable. It may lie far lower, so any formation energy below may be far too high, and any charge beyond those that were calculated is a guess. As the Fermi level rises through the gap, the defect's charge goes from +1 to 0. (+1/0) lies 1.66 eV above the valence-band top and 5.03 eV below the conduction-band bottom: its hole traps itself on a single O (one with 1 Nd and 1 P neighbours). That comes from the closed shell's own orbital, counted from the band edge, which avoids the self-interaction that spreads such a carrier. This level moves with that edge, so HSE06's shift is no part of its depth. This study doesn't try the perfect crystal, which may trap a hole as deeply by itself.", "At a charge of 0, it has 4 O at 2.21 to 2.25 Å, where Ga had 4 O at 1.82 Å. At a charge of +1 the defect has the trapped hole. 81% of its orbital is on one O, with 12% on another O nearby. The first O's bond to P, of 1.51 Å, lengthens by 0.06 Å, and its bond to Nd, of 2.24 Å, lengthens by 0.84 Å. The O moves 0.42 Å relative to those neighbours.", "Formation energy, not settled: 2.03 eV with the Fermi level in mid-gap (0.37 eV at the valence-band top and 2.03 eV at the conduction-band bottom), under the conditions of growth that favour the defect most, with chemical potentials, counted from the elements at 0 K, of −9.25 eV for Nd and −3.58 eV for Ga, in equilibrium with solid NdPO₄ from the Materials Project.", "At a charge of +1 the defect can capture an electron from the conduction-band bottom, which frees 5.03 eV. Its luminescence isn't settled, since its levels aren't, so these numbers are only for information. The atoms then move, by 17.5 amu^½ Å in mass-weighted distance, and give 2.10 eV to phonons, so the emission peaks at 2.92 eV. Of that relaxation, 0.38 eV is the correction for the cell's size, mostly for the ions' polarisation beyond it. The motion and its forces are only those within the cell. By the forces that set off that motion, the phonons' mean energy is 68 meV, and so the Huang–Rhys factor is 31. That makes the band 0.89 eV wide at half its height in the cold, and 0.96 eV at 300 K. The two states' parabolas cross 1.0 eV up, which is the classical barrier to capture without light. Any error in HSE06's gap passes into these energies.", "At a charge of −2 at least one starting structure didn't settle, or rearranged the whole cell, and is left out. The 4f electrons of Nd are held in the core, so any band edge, level or trapping that they would bring is left out.", "These further numbers aren't settled. A state at a charge of −2 isn't counted, since the whole cell rearranged. If it is counted, then by r²SCAN's own states, at +2, 0 and −2, without the trapped one, (0/−2) lies 1.12 eV below the conduction-band bottom."]}, "run_times": {"this_property": ["Our DFT code, r²SCAN single point (18 atoms, 50 k-points): 16 s on 4 vCPUs (Intel Xeon).", "Our DFT code, HSE06 single point with band energies (18 atoms, 36 k-points, bands at 1 k-point): 44 s on 16 vCPUs (AMD EPYC).", "Our DFT code, r²SCAN single point with band energies (18 atoms, 108 k-points, bands at 4 k-points): 16 s on 4 vCPUs (AMD EPYC).", "Our DFT code, r²SCAN DFPT Γ-point phonons, permittivity and Born charges with their ground state (18 atoms, 50 k-points, further k-points of its own for the field's response): 2.3 min on 4 vCPUs (Intel Xeon Platinum 8259CL).", "pydefect, finite-size charge corrections, 20 runs: 2 to 5 s each on 4 vCPUs, summing to 56 s.", "Its runs, timed or not, include those on the perfect crystal, and any on an element, but not those behind its hull of competing phases."]}}